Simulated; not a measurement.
{"formula": "C10H14NO5P", "space_group": "P2_1", "property": "Bader charges", "method": {"name": "r²SCAN+rVV10, with Bader's analysis of the density", "program": "our DFT code", "known_error": "In our tests on over 100 crystals, our DFT code's and VASP's mean charges of an element differed by 0.01 e in the median, and by about 0.3 e at most, in perchlorates, where our DFT code's match a calculation with all the electrons."}, "notes": ["Sites are numbered by element in the order of the structure's list, and are given only where an element's atoms differ by 0.05 e or more.", "A Bader charge is not an oxidation state: in a salt it's usually smaller, and in an alloy it also counts how the atoms share the space.", "Our own script averages the atoms' charges, and gives any maximum of the density on a bond between two like atoms of a non-metal or metalloid to those atoms.", "The remaining notes are on the crystal's structure and ground state.", "In a crystal of molecules, the gap in r²SCAN+rVV10 was typically 35 to 45% narrower than by G₀W₀ in our tests."], "values": {"mean_charges_e": {"C": 0.21, "H": 0.17, "P": 3.62, "O": -1.38, "N": -1.31}, "charges_of_unlike_sites_e": {"C1": -0.03, "C2": 0.0, "C3": -0.22, "C4": -0.05, "C5": 2.16, "C6": -0.04, "C7": -0.02, "C8": 0.44, "C9": -0.05, "C10": -0.03, "H1": 0.04, "H2": 0.05, "H3": 0.06, "H4": 0.07, "H5": 0.68, "H6": 0.08, "H7": 0.04, "H8": 0.52, "H9": 0.06, "H10": 0.07, "H11": 0.02, "H12": 0.05, "H13": 0.04, "H14": 0.67, "O1": -1.14, "O2": -1.53, "O3": -1.48, "O4": -1.46, "O5": -1.28}, "mean_basin_volumes_Å3": {"C": 10.0, "H": 5.5, "P": 3.6, "O": 17.2, "N": 12.5}}, "structure": {"cell": {"a": 4.792, "b": 5.177, "c": 22.731, "beta": 94.37}, "sites": [["C", "2a", 0.0423, -0.0528, 0.0928], ["C", "2a", 0.0031, 0.8812, 0.151], ["C", "2a", 0.0285, 0.634, 0.3493], ["C", "2a", 0.1172, 0.3313, 0.9535], ["C", "2a", 0.1268, 0.3239, 0.2724], ["C", "2a", 0.2009, 0.1989, 0.8377], ["C", "2a", 0.2065, 0.3261, 0.6438], ["C", "2a", 0.1816, 0, 0.2007], ["C", "2a", 0.3195, 0.1496, 0.9421], ["C", "2a", 0.3617, 0.0845, 0.884], ["H", "2a", 0.2021, 0.0874, 0.0838], ["H", "2a", 0.0815, 0.3828, 0.9986], ["H", "2a", 0.1341, 0.4805, 0.6139], ["H", "2a", 0.2351, 0.147, 0.7926], ["H", "2a", 0.1935, 0.7621, 0.4949], ["H", "2a", 0.2119, 0.7326, 0.3343], ["H", "2a", 0.2759, 0.4096, 0.6865], ["H", "2a", 0.262, 0.8871, 0.6997], ["H", "2a", 0.2907, 0.8521, 0.2282], ["H", "2a", 0.3378, 0.1304, 0.1849], ["H", "2a", 0.3832, 0.2335, 0.6251], ["H", "2a", 0.4442, 0.0594, 0.9783], ["H", "2a", 0.5211, 0.9451, 0.8746], ["H", "2a", 0.5571, 0.318, 0.4202], ["P", "2a", 0.1344, 0.4842, 0.4201], ["O", "2a", 0.0003, 0.1416, 0.2375], ["O", "2a", 0.1177, 0.8644, 0.5553], ["O", "2a", 0.2856, 0.6934, 0.4596], ["O", "2a", 0.3581, 0.2762, 0.4076], ["O", "2a", 0.3741, 0.3832, 0.2715], ["N", "2a", 0.0555, 0.9339, 0.693]], "relaxed_in": "r²SCAN+rVV10", "starting_structure": "a measured one from the Crystallography Open Database"}, "ground_state": {"method": "r²SCAN+rVV10", "program": "our DFT code", "energy_above_hull_meV_per_atom": 168, "magnetic_order": "none"}, "notes_on_the_results": {"notes": ["The remaining notes are on the crystal's structure and ground state.", "Its volume ends 8% smaller and its cell's b ends 6% shorter than in the measured structure from which it began. The calculation leaves out thermal and zero-point expansion."]}, "run_times": {"this_property": ["Our DFT code, r²SCAN+rVV10 single point with Bader charges (62 atoms, 84 k-points): 33 s on 16 vCPUs (AMD EPYC)."]}}